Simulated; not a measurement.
{"material": "amorphous SiO₂/largely crystalline HfO₂ with an oxide layer of 75% Dy and 25% Ba", "family": "dipole layers between amorphous silica and largely crystalline hafnia", "design": {"dopant": "Dy", "codopant": "Ba", "share": 25}, "added_cations_1e14_per_cm2": {"Ba": 1.81, "Dy": 5.44}, "method": "Learned potentials made this structure. NEP89 quenched the two films, and PET-MAD relaxed them, and then, with every mass set to 25 u, melted the middle of the stack at 5000 K, held it at 3200 K for 4.5 ps, cooled it to 1400 K in 9 ps and then to 100 K, and relaxed it. r²SCAN in our DFT code at 500 eV (PAW, Γ point, dipole correction) then relaxed it for up to 12 steps, towards 0.12 eV/Å. Atoms tagged 0 stayed where the potentials put them, and those tagged 2 moved as one body. The undoped stacks' and crystalline oxides' values were calculated beforehand in our DFT code, with the same PAW files. A threshold shift is the vacuum step of a blank, which is the same stack with a layer of HfO₂, less this stack's. The learned potential is poor for open 4f shells, so it melted Y in place of Dy, and only the DFT relaxation tells the two apart. There Dy is trivalent, with its 4f electrons held in the core, so their levels are left out of the gap.", "check_against_measurements": "This method missed its check: for six elements, differences between mean shifts were 0.32 V off, where 0.25 was allowed and predicting no change gives 0.44. That supports a large change's direction, and not its size. The other quantities are unchecked. No measured shift was compared for Ba. Measured with Dy alone, in other stacks: about −0.25 V from a 1 nm cap, of which an unknown share reached the interface (Van Elshocht et al., Journal of Vacuum Science and Technology B 27, 209, 2009).", "limits": "There is no silicon channel, gate metal or fixed charge, and the layer was put at the interface by hand. The potentials have no explicit long-range electrostatics. PET-MAD's energies favour large dipoles more than r²SCAN's do, so it probably exaggerates differences between layers. The slab's free faces can set its gap. The melt's height is fixed by an assumed volume for each oxide, which the added thickness mostly repeats.", "note": "This is one small glass. Its step scatters from glass to glass by 0.6 to 1.2 V, depending on the layer, so only the mean of many is a prediction. A state's shares are as our DFT code divides it among the atoms, and another division would give other shares.", "caution": "Some of these results are doubtful; see the notes after them.", "zero_of_the_shifts": "The blank only adds HfO₂ to HfO₂, which should shift nothing, yet its vacuum step lies 0.26 ± 0.05 V from that of the stack with no layer, for an unknown cause. So the zero of these shifts is unsure by about that much, and those from the blank were mostly more negative than the measured ones.", "threshold_shift_of_all_cells_V": {"mean": -0.667, "standard_error": 0.075, "cells": 128, "mean_from_the_stack_with_no_layer": -0.402}, "r2SCAN": {"vacuum_step_hafnia_less_silica_eV": -1.003, "slab_gap_eV": 4.225, "highest_filled_state_shares": {"O": 0.94, "Si": 0.0, "Hf": 0.04, "Dy": 0.02, "Ba": 0.0}, "lowest_empty_state_shares": {"O": 0.41, "Si": 0.0, "Hf": 0.58, "Dy": 0.01, "Ba": 0.0}, "threshold_shift_V": -0.854, "largest_force_left_eV_per_angstrom": 0.12, "dopants": {"Ba": {"effective_coordination_number": 5.98, "oxygen_bond_angstrom": 2.751, "share_of_its_oxygens_on_Si": 0.55, "share_of_its_oxygens_on_Hf": 0.45}, "Dy": {"effective_coordination_number": 5.39, "oxygen_bond_angstrom": 2.268, "share_of_its_oxygens_on_Si": 0.32, "share_of_its_oxygens_on_Hf": 0.64}}, "Si_O_Si_bridges": 44, "oxygens_on_one_Si": 8, "O_O_bonds": 0}, "structure_from_the_learned_potentials": {"cell_angstrom": [10.5, 10.5, 30.0], "elements": "O O Si O Si O O O O O Si Si O O O O O O O Si O O Si O O O O O Si O O O O Si O Si O Si O O Si O O O Si O O O Si O Si Si Si Si Si O O O O O O O O O Si Si Si Si O Si O Si Hf O O O Hf Hf O O O O O O Hf Hf O O O O O O O O O O O O O O O Hf Hf O O Hf Hf O O Hf Hf O O O Hf O O Hf Hf Hf O Hf O O O O O Hf O O Hf Hf O Hf O O O O Hf Hf O O Hf Hf Dy O Dy Dy Dy O Ba Ba O O O Dy O O O O O Dy O", "tags": "0001001101111000001110110011010100000101011001001011111111001111100000001122122121212221211112212222221121111222212211221121211222112111121211121111111111111111111", "positions_angstrom": [[3.497, 2.172, 6.558], [4.709, 10.22, 8.885], [0.591, 2.062, 8.92], [7.515, 2.607, 9.453], [2.102, 1.363, 6.568], [1.678, 7.81, 5.461], [0.985, 2.192, 10.479], [3.236, 4.649, 13.86], [9.574, 1.588, 8.577], [8.531, 0.48, 10.826], [6.085, 3.327, 9.484], [9.616, 6.206, 12.255], [5.725, 3.261, 11.066], [1.025, 2.388, 5.903], [9.637, 4.157, 6.651], [4.038, 8.484, 6.113], [7.383, 0.137, 8.528], [5.687, 0.768, 6.718], [5.661, 0.504, 11.849], [3.427, 5.684, 15.136], [10.07, 6.141, 10.684], [10.448, 8.305, 9.194], [5.586, 2.106, 12.268], [10.178, 5.209, 13.319], [1.365, 6.654, 7.841], [8.922, 6.267, 8.272], [8.43, 0.084, 13.517], [2.509, 8.323, 10.004], [2.509, 8.99, 6.219], [0.316, 0.439, 12.333], [2.26, 10.498, 5.693], [4.058, 2.323, 12.726], [4.19, 7.248, 8.489], [8.236, 1.189, 9.396], [9.948, 6.637, 5.926], [6.011, 10.142, 7.86], [7.526, 5.428, 6.232], [4.064, 8.666, 9.499], [5.747, 3.474, 6.633], [3.306, 2.242, 17.798], [4.978, 2.168, 7.173], [7.909, 6.08, 12.249], [9.452, 7.854, 12.6], [4.911, 2.234, 8.816], [9.001, 5.64, 6.78], [4.93, 8.594, 10.842], [5.216, 6.1, 6.593], [1.629, 1.094, 8.117], [0.609, 2.048, 12.024], [0.963, 3.523, 8.28], [5.313, 9.429, 12.181], [9.352, 7.133, 9.564], [2.842, 3.143, 16.548], [3.035, 3.056, 13.698], [7.882, 7.735, 11.956], [4.935, 6.297, 15.167], [4.148, 8.579, 17.152], [1.571, 2.761, 13.052], [6.573, 4.87, 8.686], [2.074, 9.091, 7.771], [3.651, 4.577, 16.424], [6.682, 2.427, 13.406], [9.504, 2.414, 12.266], [3.146, 2.347, 15.152], [9.142, 0.739, 12.304], [6.244, 4.941, 7.079], [4.938, 7.596, 7.121], [1.471, 7.997, 8.766], [6.199, 8.6, 7.393], [1.042, 6.544, 6.242], [1.518, 5.007, 5.958], [0.704, 3.779, 6.678], [9.734, 0.821, 20.28], [4.84, 5.205, 20.881], [6.343, 6.564, 22.724], [9.843, 4.041, 22.534], [6.602, 6.362, 19.873], [8.092, 5.449, 23.016], [8.088, 9.328, 24.47], [7.989, 0.125, 20.963], [6.343, 4.04, 22.532], [8.787, 2.581, 20.141], [2.842, 6.564, 22.726], [5.358, 0.21, 15.611], [4.592, 5.45, 23.016], [1.091, 0.201, 23.002], [8.095, 6.889, 24.536], [1.345, 3.339, 19.798], [9.842, 1.321, 22.716], [5.124, 7.889, 20.04], [8.148, 5.364, 20.897], [6.522, 9.787, 18.406], [9.631, 9.562, 19.218], [4.59, 9.329, 24.474], [4.592, 6.888, 24.539], [0.991, 5.6, 20.921], [6.339, 9.292, 22.521], [4.59, 4.075, 24.485], [9.842, 6.566, 22.714], [4.59, 1.633, 24.531], [9.842, 9.295, 22.519], [6.343, 8.039, 24.107], [3.44, 7.993, 18.878], [6.476, 2.721, 16.638], [2.842, 9.29, 22.52], [7.658, 2.532, 18.2], [9.907, 4.345, 19.927], [2.821, 10.268, 18.646], [9.958, 8.372, 16.974], [1.091, 5.449, 23.015], [9.842, 8.037, 24.101], [1.093, 4.075, 24.487], [1.092, 1.633, 24.533], [6.504, 4.328, 19.004], [2.842, 8.038, 24.107], [2.841, 1.316, 22.715], [7.383, 8.957, 15.921], [5.771, 3.256, 20.582], [9.842, 2.782, 24.114], [6.342, 2.782, 24.113], [1.266, 3.455, 16.554], [10.357, 1.978, 16.648], [8.091, 4.075, 24.489], [9.205, 2.444, 15.126], [2.84, 4.04, 22.531], [7.788, 7.969, 20.073], [6.912, 6.78, 17.884], [4.59, 0.2, 23.0], [1.087, 6.888, 24.536], [6.342, 1.316, 22.718], [8.012, 8.555, 17.719], [2.782, 4.736, 20.332], [8.092, 1.633, 24.535], [2.422, 1.479, 19.693], [1.115, 0.515, 20.934], [3.187, 6.016, 18.897], [8.591, 0.978, 17.322], [1.09, 9.328, 24.473], [0.718, 9.652, 17.922], [8.092, 0.203, 23.001], [3.854, 2.884, 20.312], [4.611, 0.152, 20.851], [6.262, 9.661, 20.39], [2.842, 2.782, 24.11], [5.336, 8.533, 15.28], [7.843, 5.13, 15.438], [4.782, 0.474, 17.576], [6.147, 5.009, 16.615], [7.399, 0.876, 15.274], [9.434, 3.574, 17.933], [10.305, 5.763, 16.378], [1.342, 9.086, 14.142], [1.428, 8.156, 19.148], [4.282, 9.176, 13.373], [0.519, 1.173, 18.6], [8.326, 3.931, 13.789], [8.084, 7.858, 10.33], [6.71, 8.594, 12.615], [2.233, 6.728, 15.24], [6.219, 1.718, 19.384], [0.828, 0.235, 16.144], [10.093, 7.583, 20.404], [9.805, 6.043, 18.94]]}, "structure_after_r2SCAN": {"cell_angstrom": [10.5, 10.5, 30.0], "elements": "O O Si O Si O O O O O Si Si O O O O O O O Si O O Si O O O O O Si O O O O Si O Si O Si O O Si O O O Si O O O Si O Si Si Si Si Si O O O O O O O O O Si Si Si Si O Si O Si Hf O O O Hf Hf O O O O O O Hf Hf O O O O O O O O O O O O O O O Hf Hf O O Hf Hf O O Hf Hf O O O Hf O O Hf Hf Hf O Hf O O O O O Hf O O Hf Hf O Hf O O O O Hf Hf O O Hf Hf Dy O Dy Dy Dy O Ba Ba O O O Dy O O O O O Dy O", "tags": "0001001101111000001110110011010100000101011001001011111111001111100000001122122121212221211112212222221121111222212211221121211222112111121211121111111111111111111", "positions_angstrom": [[3.497, 2.172, 6.558], [4.709, 10.22, 8.885], [0.591, 2.062, 8.92], [7.485, 2.597, 9.474], [2.102, 1.363, 6.568], [1.678, 7.81, 5.461], [0.939, 2.222, 10.478], [3.113, 4.94, 13.772], [9.574, 1.588, 8.577], [8.5, 0.538, 10.862], [6.071, 3.348, 9.47], [9.521, 6.324, 12.244], [5.648, 3.411, 11.025], [1.025, 2.388, 5.903], [9.637, 4.157, 6.651], [4.038, 8.484, 6.113], [7.383, 0.137, 8.528], [5.687, 0.768, 6.718], [5.547, 0.706, 11.737], [3.14, 6.008, 15.046], [10.009, 6.181, 10.694], [10.448, 8.305, 9.194], [5.433, 2.279, 12.224], [9.999, 5.365, 13.373], [1.365, 6.654, 7.841], [8.922, 6.267, 8.272], [8.362, 0.33, 13.604], [2.505, 8.316, 9.993], [2.509, 8.99, 6.219], [0.204, 0.659, 12.419], [2.26, 10.498, 5.693], [3.922, 2.557, 12.706], [4.19, 7.248, 8.489], [8.236, 1.189, 9.396], [9.948, 6.637, 5.926], [6.011, 10.142, 7.86], [7.526, 5.428, 6.232], [4.054, 8.674, 9.505], [5.747, 3.474, 6.633], [2.949, 2.622, 17.768], [4.978, 2.168, 7.173], [7.806, 6.243, 12.181], [9.377, 7.988, 12.511], [4.911, 2.234, 8.816], [9.001, 5.64, 6.78], [4.886, 8.666, 10.867], [5.216, 6.1, 6.593], [1.629, 1.094, 8.117], [0.496, 2.239, 12.013], [0.963, 3.523, 8.28], [5.316, 9.615, 12.126], [9.334, 7.159, 9.541], [2.548, 3.501, 16.481], [2.887, 3.344, 13.636], [7.824, 7.884, 11.83], [4.612, 6.695, 15.138], [3.735, 8.96, 17.189], [1.434, 3.072, 12.961], [6.573, 4.87, 8.686], [2.074, 9.091, 7.771], [3.357, 4.929, 16.36], [6.515, 2.591, 13.377], [9.377, 2.61, 12.204], [2.914, 2.683, 15.115], [9.033, 0.947, 12.341], [6.244, 4.941, 7.079], [4.938, 7.596, 7.121], [1.471, 7.997, 8.766], [6.199, 8.6, 7.393], [1.042, 6.544, 6.242], [1.518, 5.007, 5.958], [0.704, 3.779, 6.678], [9.332, 1.229, 20.21], [4.477, 5.583, 20.806], [5.961, 6.945, 22.658], [9.461, 4.422, 22.468], [6.247, 6.738, 19.779], [7.711, 5.83, 22.95], [7.706, 9.709, 24.403], [7.598, 0.521, 20.894], [5.961, 4.421, 22.466], [8.391, 2.995, 20.079], [2.46, 6.945, 22.659], [5.064, 0.597, 15.695], [4.21, 5.831, 22.95], [0.709, 0.582, 22.935], [7.714, 7.27, 24.47], [0.966, 3.728, 19.766], [9.46, 1.702, 22.65], [4.766, 8.232, 19.997], [7.752, 5.73, 20.837], [6.193, 10.135, 18.362], [9.246, 9.942, 19.144], [4.208, 9.71, 24.407], [4.21, 7.269, 24.473], [0.609, 5.992, 20.86], [5.958, 9.673, 22.454], [4.209, 4.456, 24.419], [9.461, 6.948, 22.648], [4.208, 2.014, 24.464], [9.461, 9.676, 22.452], [5.961, 8.42, 24.04], [3.043, 8.386, 18.904], [6.229, 3.192, 16.484], [2.46, 9.671, 22.453], [7.306, 2.962, 18.094], [9.528, 4.756, 19.879], [2.413, 10.657, 18.631], [9.701, 8.761, 16.873], [0.709, 5.83, 22.948], [9.461, 8.418, 24.035], [0.711, 4.456, 24.42], [0.71, 2.014, 24.466], [6.14, 4.746, 18.903], [2.46, 8.419, 24.04], [2.459, 1.697, 22.648], [7.117, 9.365, 15.882], [5.414, 3.659, 20.486], [9.46, 3.164, 24.048], [5.96, 3.163, 24.046], [0.969, 3.809, 16.457], [10.044, 2.37, 16.635], [7.709, 4.456, 24.422], [8.911, 2.776, 15.095], [2.458, 4.421, 22.464], [7.431, 8.339, 20.04], [6.578, 7.2, 17.795], [4.208, 0.581, 22.934], [0.705, 7.269, 24.47], [5.96, 1.697, 22.652], [7.723, 8.95, 17.682], [2.405, 5.11, 20.284], [7.71, 2.014, 24.468], [2.045, 1.878, 19.669], [0.71, 0.903, 20.876], [2.775, 6.418, 18.873], [8.237, 1.371, 17.308], [0.709, 9.709, 24.406], [0.388, 10.055, 17.928], [7.71, 0.584, 22.934], [3.493, 3.268, 20.265], [4.26, 0.516, 20.748], [5.911, 9.983, 20.342], [2.46, 3.163, 24.044], [5.02, 8.918, 15.375], [7.58, 5.525, 15.321], [4.427, 0.857, 17.633], [5.871, 5.431, 16.507], [7.109, 1.205, 15.249], [9.11, 3.98, 17.883], [10.01, 6.089, 16.348], [0.503, 9.282, 14.352], [1.034, 8.55, 19.183], [4.369, 9.426, 13.372], [0.145, 1.574, 18.573], [8.056, 4.214, 13.756], [8.05, 7.927, 10.211], [6.774, 8.879, 12.453], [1.882, 6.976, 15.125], [5.823, 2.155, 19.227], [0.489, 0.642, 16.166], [9.711, 7.983, 20.394], [9.383, 6.46, 18.904]]}, "notes_on_the_results": {"known_limit": "Where our DFT code holds a lanthanide's 4f shell in the core, it uses pslibrary's PAW files with an added f projector. That projector was set by agreement with VASP, so a repeat in VASP isn't wholly independent. "}, "run_times": ["melt and quench of 2 cells with the learned potential PET-MAD, 64 runs (163 atoms): 2,041 to 4,757 s each on 4 vCPUs (AMD EPYC, Intel Xeon).", "r²SCAN relaxation in our DFT code, 128 runs (163 atoms): 119 to 1,450 s each on 16 vCPUs (AMD EPYC, Intel Xeon).", "HSE06 single point in our DFT code, 4 runs (163 atoms): 458 to 1,595 s each on 16 vCPUs (AMD EPYC, Intel Xeon)."]}